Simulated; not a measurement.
{"film": "amorphous In–Zn oxide (In:Zn = 1:5)", "defect": "one added H", "method": "Plane-wave PAW DFT in VASP 6.6.1, with the potentials In_d, Ga_d_GW, Zn, O and H, at 450 eV, in a periodic amorphous cell of about 72 metal atoms, made self-consistent at the one k-point (¼, ¼, ¼). Each run begins with a rough one in PBEsol, which in a charged cell gives a BRMIX warning, as it starts from neutral atoms. Every run is a single point at a structure that r²SCAN relaxed in our DFT code, in a cell that a learned potential had quenched. A defect's structure is a minimum from a search about one site. It needn't be the lowest there, nor its charge the stable one. The cell has one defect for about 100 O, and a uniform background cancels any charge. Its O are matched to the perfect film's by the least movement, which also names any vacant site, and a distance from the defect is from the nearest of that site and its H. r²SCAN and LAK are meta-GGAs, and HSE06 is a screened hybrid. A shift is a core electron's binding energy, as XPS sees it, less its element's mean in the perfect cell. An initial-state shift has no hole, and is that of the depth of r²SCAN's 1s level, for the metals too. A shift with the hole comes from the cost in total energy of taking an electron from one atom's O 1s, In 3d, Ga 2p or Zn 2p shell and out of the cell, while the valence electrons relax, without spin, and the atoms and the other core electrons are held. That cost less the 1s level's depth is set against its mean over eight O, or two atoms of that metal, drawn at random from the perfect cell, and the difference is added to the initial-state shift. A defect's cell is aligned with the perfect one on the levels of the half of the atoms that lie furthest from the defect. The atoms described are any hydroxyl's O, the nearest metal to any H on metal and, where electrons are trapped, the nearby metal or pair of metals whose spheres gain most s electrons in r²SCAN. Beside an H, those must also match the metals that hold the electrons in our DFT code. If that leaves no O or no metal, the most changed one is added, which is that within 4 Å whose 1s level the defect moves most, up or down. In, Ga and Zn count as bonded to O within 2.65, 2.35 and 2.5 Å, and to H within 2.45, 2.2 and 2.25, and H to O within 1.3.", "film's_making": "The film is modelled by 6 cubic, periodic and stoichiometric cells of 150 atoms, with no surface and no hydrogen of their own. A learned potential cooled each from a melt, at 30 K/ps from 1,900 to 700 K, at no pressure. Most compositions were cooled more slowly, but those like this one then tend to crystallise. 2 more of this film's cells were dropped for beginning to crystallise. r²SCAN relaxed the cells to zero pressure, though a cube keeps a shear stress of about 1 GPa, and aged them: it put a vacancy (neutral, and +2) or a proton at each O, or a hydride beside each metal atom, relaxed, undid that and relaxed again, and kept any form that was over 0.04 eV lower with no O–O or metal–metal bond. A wider search can still find lower ones. A sputtered or ALD film isn't made so, and its structure may differ.", "known_errors": "An initial-state shift can have the wrong sign beside a defect: in our first 450 or so defects, r²SCAN's hole added 0.4 to 1.0 eV at a hydroxyl, and took 0.3 to 1.0 eV from a metal with trapped electrons, 0.2 ± 0.1 from a hydride's metal and 0.1 ± 0.2 from an O beside a vacancy. Beside a charged defect that was alone, with no free carriers, the shifts would be roughly 0.2 eV higher for each positive charge and lower for each negative one, which can be 100% of them, and that isn't added. The few drawn atoms leave the zero of the shifts with a hole unsure by about 0.04 eV, or 8% of a shift of 0.5 eV. In five defects' cells, a cutoff of 600 eV or four k-points moved r²SCAN's shifts by at most 0.01 eV, or 2% of their mean size. Between gases, such shifts were within about 5% of those of PySCF with all electrons, though each metal had only two or three gases. No larger cell was tried, and no second code has repeated a film.", "lab_check": "Against hydroxyls' measured O 1s shifts in eight crystalline hydroxides and oxyhydroxides, r²SCAN's were 14% (0.16 eV) off on average, mostly too small, which passes our bar of 25%. LAK's and HSE06's were 12% off. In amorphous InGaZnO₄, ZnGa₂O₄ and ZnAl₂O₄, seven separations of O 1s from a metal's line, less the same in that metal's own oxide, were 92% (0.23 eV) off in r²SCAN, which misses that bar, though the sources themselves scatter by 0.1 to 0.3 eV. The shifts of metal–metal bonds in GaSe and InSe had the right sign and were 33% too small, but are too few for a test. No shift at a vacancy or a hydride was checked.", "series": "XPS shifts: added H atoms in amorphous In–Zn oxide (In:Zn = 1:5)", "cell": {"name": "cell 4, site 76", "atoms_with_no_defect": "In12 Zn60 O78", "side_Å": 12.29, "film's_density_g/cm³": 5.92}, "charge": "−1", "hydrogen_is": "a hydroxyl", "atoms_within_4_Å_of_the_defect_or_described_below,_by_their_numbers_in_this_cell,_xyz_in_Å": "H 150: 0.00 0.00 0.00; O 89: 0.55 0.78 0.32; O 76: -0.86 -1.16 -0.77; Zn 19: -1.02 1.76 1.00; Zn 52: 0.88 -1.92 -0.89; Zn 14: 1.70 -0.24 1.78; Zn 29: -1.84 0.33 -1.63; In 8: 1.26 1.40 -1.78; O 92: 2.00 -0.51 -1.80; O 83: -2.61 1.04 0.07; O 77: 0.23 -1.06 2.65; O 133: -0.75 1.88 -2.25; Zn 50: -1.34 -2.01 1.98; Zn 66: -2.33 -2.50 -0.87; O 121: 1.84 -3.03 0.35; Zn 55: -3.45 -0.32 1.24; O 138: -1.46 1.79 2.91; Zn 67: 3.63 -0.36 -0.76; O 80: 3.47 -0.88 1.17; O 140: -0.91 3.63 0.40; O 96: 2.37 1.51 2.63; O 132: -3.02 -2.25 0.88; In 6: 0.56 -1.64 4.89; Zn 63: -1.07 0.13 3.85", "about_this_form": ["In r²SCAN this form's highest filled level lies over the conduction edge or within 0.3 eV of it, so in a larger cell the band may take its electrons.", "Its H is bonded as at charge +1, and metals nearby trap the two further electrons. Except in Ga-rich films with no In, such forms nearly always lie over their site's form at +1 in HSE06, even with the Fermi level at the conduction edge."], "atoms": [{"line": "O 1s of atom 89", "is": "a hydroxyl's O", "neighbours_(and_how_many_O_each_metal_has)": "Zn at 1.97 Å (4 O), Zn at 2.13 Å (4 O), In at 2.30 Å (5 O); H at 1.006 Å", "from_the_defect_Å": 1.01, "in_the_perfect_film": "Zn at 1.91 Å (4 O), Zn at 2.05 Å (5 O), In at 2.16 Å (5 O), Zn at 2.22 Å (5 O)", "moved_from_there_Å": 0.2, "initial-state_shift_in_r²SCAN_eV": 0.85, "of_which_the_change_from_the_perfect_film_eV": 1.12, "shift_with_the_hole_eV": {"r²SCAN": 1.41, "LAK": 1.57, "HSE06": 1.44}}, {"line": "In 3d of atom 6", "is": "a metal with a share of the trapped electrons", "neighbours": "O at 2.06, 2.15 and 2.33 Å; nearest metal Zn at 2.61 Å", "from_the_defect_Å": 5.18, "in_the_perfect_film": "O at 2.06, 2.11, 2.16, 2.22 and 2.26 Å; nearest metal Zn at 3.06 Å", "moved_from_there_Å": 0.88, "s_electrons_gained_in_r²SCAN": 0.17, "initial-state_shift_in_r²SCAN_eV": 0.07, "of_which_the_change_from_the_perfect_film_eV": 0.08, "shift_with_the_hole_eV": {"r²SCAN": -0.59, "LAK": -0.63, "HSE06": -0.68}}, {"line": "Zn 2p of atom 63", "is": "a metal with a share of the trapped electrons", "neighbours": "O at 1.96, 1.96 and 2.13 Å; nearest metal In at 2.61 Å", "from_the_defect_Å": 4.0, "in_the_perfect_film": "O at 1.94, 1.97, 1.99 and 2.21 Å; nearest metal Zn at 3.13 Å", "moved_from_there_Å": 0.43, "s_electrons_gained_in_r²SCAN": 0.07, "initial-state_shift_in_r²SCAN_eV": 0.75, "of_which_the_change_from_the_perfect_film_eV": 0.53, "shift_with_the_hole_eV": {"r²SCAN": 0.11, "LAK": 0.04, "HSE06": 0.07}}], "other_atoms_within_4_Å": {"columns": "the atom (and its neighbours), its distance from the defect in Å, its initial-state shift in r²SCAN, and the change in that from the perfect film, in eV", "rows": ["O 76 (Zn3, was InZn3) 1.64 -0.23 -0.03", "Zn 19 (4 O) 2.27 0.25 0.29", "Zn 52 (4 O, was 5 O) 2.29 -0.10 0.18", "Zn 14 (4 O, was 5 O) 2.47 0.16 0.10", "Zn 29 (4 O) 2.48 -0.09 0.15", "In 8 (5 O) 2.59 0.17 0.18", "O 92 (InZn3) 2.74 -0.09 -0.15", "O 83 (Zn4) 2.81 0.45 0.04", "O 77 (InZn3) 2.86 -0.17 -0.20", "O 133 (In2Zn2) 3.03 0.38 0.13", "Zn 50 (4 O) 3.12 0.07 0.00", "Zn 66 (4 O) 3.53 -0.06 0.11", "O 121 (InZn3, was Zn4) 3.56 -0.47 -0.61", "Zn 55 (4 O) 3.68 0.17 -0.11", "O 138 (Zn4) 3.71 0.66 0.33", "Zn 67 (4 O) 3.72 0.09 0.01", "O 80 (InZn3) 3.76 -0.18 -0.06", "O 140 (InZn3) 3.77 0.44 0.18", "O 96 (Zn4) 3.85 0.09 0.57", "O 132 (Zn4) 3.87 -0.04 -0.23"]}, "initial-state_shifts_in_r²SCAN_of_the_cell's_77_O_other_than_a_hydroxyl's": {"mean_change_from_the_perfect_film_of_the_11_within_4_Å_eV": 0.0, "greatest_eV": {"here": 0.66, "at_the_same_sites_in_the_perfect_film": 0.67}, "number_over_+0.8_eV": {"here": 0, "at_the_same_sites_in_the_perfect_film": 0}}, "rough_addition_to_the_shifts_beside_the_defect_if_it_were_alone,_with_no_background_or_free_carriers,_as_a_point_charge_in_the_film's_calculated_static_permittivity_eV": -0.23, "mean_seconds_for_one_hole_on_16_vCPUs,_with_the_last_two_starting_from_r²SCAN's_orbitals": {"the start in PBEsol": 167, "r²SCAN": 244, "LAK": 370, "HSE06": 1869}, "run_times": ["r²SCAN ground state, with core levels and field gradients, in VASP, 2 runs (150 to 151 atoms): 481 to 536 s each on 16 vCPUs (AMD EPYC).", "single points with a core hole in r²SCAN, then LAK, then HSE06, in VASP, 3 runs (151 atoms): 2,288 to 3,314 s each on 16 vCPUs (AMD EPYC, Intel Xeon).", "LAK ground state, with core levels and field gradients, in VASP (151 atoms): 708 s on 16 vCPUs (AMD EPYC).", "HSE06 ground state, with core levels and field gradients, in VASP (151 atoms): 2,588 s on 16 vCPUs (AMD EPYC)."]}